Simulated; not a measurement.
{"formula": "ZnTaO3", "space_group": "P-1", "property": "Bader charges", "method": {"name": "r²SCAN, with Bader's analysis of the density", "program": "our DFT code", "known_error": "In our tests on over 100 crystals, our DFT code's and VASP's mean charges of an element differed by 0.01 e in the median, and by about 0.3 e at most, in perchlorates, where our DFT code's match a calculation with all the electrons."}, "notes": ["Sites are numbered by element in the order of the structure's list, and are given only where an element's atoms differ by 0.05 e or more.", "A Bader charge is not an oxidation state: in a salt it's usually smaller, and in an alloy it also counts how the atoms share the space.", "Our own script averages the atoms' charges, and gives any maximum of the density on a bond between two like atoms of a non-metal or metalloid to those atoms.", "The values leave out spin–orbit coupling.", "The remaining notes are on the crystal's structure and ground state.", "The gap of an oxide of Zn, Cd, In or tetravalent Sn in r²SCAN is often half the real one."], "structure": {"cell": {"a": 3.841, "b": 3.895, "c": 9.362, "alpha": 89.49, "beta": 78.11, "gamma": 87.16}, "sites": [["Zn", "2i", 0.223, 0.2854, 0.0046], ["Ta", "2i", 0.3246, 0.9655, 0.3519], ["O", "2i", 0.2027, 0.0055, 0.5926], ["O", "2i", 0.3285, 0.4876, 0.3537], ["O", "2i", 0.4244, 0.9919, 0.1449]], "relaxed_in": "r²SCAN", "starting_structure": "a calculated one from the Alexandria database"}, "values": {"mean_charges_e": {"Zn": 0.69, "Ta": 3.04, "O": -1.25}, "charges_of_unlike_sites_e": {"O1": -1.28, "O2": -1.21, "O3": -1.24}, "mean_basin_volumes_Å3": {"Zn": 16.5, "Ta": 9.3, "O": 14.2}}, "ground_state": {"method": "r²SCAN", "program": "our DFT code", "energy_above_hull_meV_per_atom": 122, "magnetic_order": "none"}, "run_times": {"this_property": ["Our DFT code, r²SCAN single point with Bader charges (10 atoms, 288 k-points): 10 s on 16 vCPUs (AMD EPYC)."]}}